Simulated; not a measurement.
{"material": "amorphous Fe₆₃.₈P₁₅V₁₁.₂C₁₀", "nominal_atomic_percent": {"C": 10.0, "Fe": 63.8, "P": 15.0, "V": 11.2}, "how_its_cells_were_made": "The learned potential PET-OMat-S 1.0 cooled 4 melts of about 100 atoms (starting temperature 2400 to 2600 K) at 66 to 72 K/ps, with its pressure corrected to DFT's, to 45% of their starting temperature, and then to 300 K in a few ps. VASP, in r²SCAN at one k-point, with collinear spin from a ferromagnetic start, then relaxed each glass's atoms and volume at 0 K. So fast a quench leaves more disorder than a real glass has, and the composition may really crystallise or unmix.", "cell": "Number 4 of 4. One cell's values scatter about the glass's.", "atoms_in_the_cell": {"C": 10, "Fe": 64, "P": 15, "V": 11}, "structure": {"method": "A learned potential's quench, relaxed in r²SCAN by VASP.", "cubic_cell_side_angstrom": 10.498, "positions_angstrom": {"C": [[0.19, 3.32, 8.17], [3.73, 4.66, 5.97], [1.77, 2.47, 6.25], [0.88, 6.83, 1.07], [7.78, 3.68, 3.11], [7.97, 2.62, 7.51], [9.67, 6.17, 7.09], [4.2, 8.3, 0.82], [6.08, 0.21, 9.62], [4.36, 2.51, 3.46]], "Fe": [[9.88, 5.95, 5.11], [2.97, 1.4, 2.71], [9.5, 0.39, 4.04], [10.05, 8.45, 3.52], [4.81, 7.22, 9.78], [4.23, 0.92, 0.39], [9.06, 1.37, 6.44], [0.39, 2.27, 2.23], [6.82, 2.84, 6.04], [0.63, 1.58, 7.62], [4.66, 4.84, 3.86], [7.79, 8.31, 1.99], [2.55, 3.87, 2.95], [6.59, 3.56, 8.49], [6.22, 2.95, 3.81], [6.48, 2.23, 10.46], [3.09, 9.02, 6.42], [7.59, 7.05, 6.46], [1.58, 9.74, 8.42], [6.72, 5.07, 2.11], [0.98, 1.59, 4.71], [5.72, 5.3, 6.3], [2.82, 7.65, 8.43], [9.01, 2.5, 9.11], [2.01, 5.18, 5.04], [7.92, 8.64, 4.56], [7.55, 5.01, 4.59], [5.65, 0.98, 2.41], [8.12, 2.22, 1.86], [7.04, 6.98, 0.13], [3.95, 5.19, 1.21], [1.54, 7.81, 4.81], [4.27, 0.34, 4.44], [5.26, 7.11, 1.91], [5.76, 9.39, 0.57], [6.56, 6.02, 8.44], [8.92, 2.87, 4.55], [1.16, 6.52, 7.06], [0.16, 3.67, 6.21], [1.3, 8.49, 1.95], [5.92, 9.28, 3.27], [9.96, 8.15, 6.32], [4.68, 3.37, 7.16], [9.34, 4.5, 2.6], [4.94, 1.58, 8.6], [3.73, 6.65, 5.76], [7.08, 0.61, 4.88], [9.82, 10.17, 1.58], [8.39, 4.64, 6.98], [8.93, 7.06, 8.64], [1.58, 0.47, 0.84], [6.93, 8.74, 8.69], [3.0, 9.34, 10.26], [0.58, 7.96, 9.82], [0.75, 6.2, 3.04], [5.73, 9.13, 5.99], [0.87, 2.74, 9.95], [7.11, 0.84, 7.96], [2.61, 1.33, 9.17], [8.09, 4.82, 9.95], [2.74, 7.1, 0.62], [4.91, 3.12, 1.65], [3.55, 9.49, 2.27], [3.09, 6.63, 3.15]], "P": [[7.75, 10.5, 2.58], [5.22, 1.19, 6.33], [5.07, 7.47, 7.46], [9.76, 3.87, 0.55], [5.84, 4.74, 10.4], [4.01, 8.5, 4.36], [2.39, 5.59, 9.25], [2.6, 2.7, 0.88], [7.92, 9.56, 6.57], [10.4, 0.69, 9.89], [1.15, 10.46, 3.07], [8.81, 8.54, 10.36], [8.65, 6.59, 3.19], [0.74, 10.14, 6.25], [0.46, 3.93, 3.93]], "V": [[4.56, 9.76, 8.44], [9.5, 9.81, 8.26], [6.09, 6.95, 4.2], [3.89, 3.57, 9.59], [10.44, 5.08, 8.86], [2.25, 3.95, 7.49], [2.91, 0.87, 6.82], [7.95, 0.21, 10.48], [9.5, 6.45, 0.9], [1.4, 4.9, 0.85], [3.45, 2.82, 5.18]]}}, "density": {"method": "The volume that VASP's r²SCAN gave after the learned potential's quench.", "known_error": "Against 31 measured amorphous metals it was 3% high on average, and its root-mean-square error in a change was 9%.", "g_per_cm3": 6.77}}